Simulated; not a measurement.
{"formula": "ZnV2O6", "space_group": "C2/m", "property": "point defect", "of": {"defect": "N on O's site", "site": ["O", "4i", 0.3458, 0, 0.8888]}, "method": {"name": "r²SCAN supercell at one k-point, searched from several starting structures in PBEsol, corrected for its size, and set against HSE06's band edges", "program": "VASP 6.6.1, with our DFT code for the band edges and the permittivity, and pydefect 0.10.1 for the correction", "known_error": "Twenty-four acceptors' levels were 0.26 eV from measured ones on average, and mostly too deep; formation energies were 0.5 eV off for Schottky and Frenkel pairs, nearly all in halides, and a like calculation of neutral oxygen vacancies was 0.8 eV off."}, "notes": ["Its structure at a charge of +1 isn't described here, and may differ by bonds that are broken or made. Only the nearest neighbours are listed, so longer bonds may be left out. In such a compound of V, HSE06's gap may be too wide as well as too narrow, and the levels' depths err with it. The edges' error also passes into the formation energies of charged states, and of those with a shallow or localised carrier.", "The remaining notes are on the crystal's structure and ground state.", "A measured crystal that otherwise matches it is reported with a distortion to a lower symmetry, which the calculated one lacks.", "In our tests on thirteen oxides of pentavalent V, the gap in r²SCAN was from 13% narrower than the measured one to 30% wider, and more often wider."], "caution": "Some of these results are doubtful; see the notes after them.", "values": {"host_band_gap_eV": 3.82, "stable_charges": null, "transition_levels": [{"charges": "+3/+2", "above_valence_band_eV": 1.57, "below_conduction_band_eV": 2.25}, {"charges": "+2/+1", "above_valence_band_eV": null, "below_conduction_band_eV": null}, {"charges": "+1/-1", "above_valence_band_eV": null, "below_conduction_band_eV": null}], "formation_energy_with_fermi_level_at_valence_band_top_eV": {"+3": -0.89, "+2": 0.68, "+1": null, "0": 4.27, "-1": 6.03}, "formation_energy_with_fermi_level_in_mid_gap_eV": null, "growth_for_these_energies": {"favours_the_defect": "most", "chemical_potentials_from_elements_at_0_K_eV": {"N": -1.03, "O": -1.38}, "in_equilibrium_with": ["N₂ gas at 1000 K and 1 bar", "solid Zn₂V₂O₇ from the Materials Project", "solid V₆O₁₃ from the Materials Project"]}, "unpaired_electrons": {"+3": 0, "+2": 1, "+1": 0, "-1": 0}, "capture_of_a_carrier": {"charge_before": 0, "captures": "electron", "zero_phonon_line_eV": 2.06, "relaxation_energy_eV": 0.93, "mean_phonon_energy_meV": 72, "huang_rhys_factor": 12.8, "classical_barrier_to_nonradiative_capture_eV": 0.34, "emission_peak_if_radiative_eV": 1.13, "emission_width_at_300_K_eV": 0.65}}, "structure": {"cell": {"a": 9.265, "b": 3.477, "c": 6.633, "beta": 110.34}, "sites": [["Zn", "2a", 0, 0, 0], ["V", "4i", 0.1958, 0, 0.6607], ["O", "4i", 0.0379, 0, 0.7276], ["O", "4i", 0.3059, 0, 0.4325], ["O", "4i", 0.3458, 0, 0.8888]], "relaxed_in": "r²SCAN", "starting_structure": "a measured one from the Crystallography Open Database"}, "ground_state": {"method": "r²SCAN", "program": "our DFT code", "energy_above_hull_meV_per_atom": 4, "magnetic_order": "none"}, "notes_on_the_results": {"notes": ["Charges from +3 to −1 were calculated, in a supercell of 72 atoms whose images lie 9.6 Å apart. There, at one mean-value k-point, away from Γ, VASP relaxed 17 defect structures with PBEsol, and then, with r²SCAN, the best at each charge that the defect held. A relaxation stops, often at its first step in the second functional, once it is predicted to gain under 4 meV more in the first or 8 meV in the second, and that gain is counted. One that runs out of steps may have up to 50 meV left. The size correction (after Kumagai and Oba) uses a static permittivity of 10 to 27 by axis. Of three sites it is on the one that is lowest at a charge of −1, by 0.03 and 0.15 eV in PBEsol. Its other charges were started only there, and on another site its levels may differ.", "Aligned by the mean electrostatic potential, HSE06's valence-band top lies 0.71 eV below r²SCAN's, and its conduction-band bottom 0.53 eV above r²SCAN's, whose gap is 2.58 eV with the supercell's settings. Unless it is said below, a deep level stays put while those edges move, so its depth changes by that edge's shift.", "At a charge of −1, it has 1 V at 1.66 Å, where O had 1 V at 1.66 Å. At a charge of +2, with one unpaired electron and 79% of the atoms' spin on one N and one O, it has 1 O at 1.29 Å and 1 V at 1.83 Å, where O had 1 V at 1.66 Å, and lies 1.3 Å off the site. At a charge of +3, it has 1 O at 1.22 Å, where O had 1 V at 1.66 Å (of which 1 V is now 1.93 Å away), and lies 1.4 Å off the site, and one V atom has moved 0.9 Å away from the defect's site.", "These energies put the crystal 4 meV per atom above its competing phases of other formulas, which is within the functional's error, so it is taken as level with them, which narrows the chemical potentials' range or fixes them.", "At a charge of 0 the defect can capture an electron from the conduction-band bottom, which frees 2.06 eV. The atoms then move, by 2.3 amu^½ Å in mass-weighted distance, and give 0.93 eV to phonons, so the emission peaks at 1.13 eV. Of that relaxation, 0.26 eV is the correction for the cell's size, mostly for the ions' polarisation beyond it. The motion and its forces are only those within the cell. By the forces that set off that motion, the phonons' mean energy is 72 meV, and so the Huang–Rhys factor is 13. That makes the band 0.61 eV wide at half its height in the cold, and 0.65 eV at 300 K. The two states' parabolas cross 0.34 eV up, which is the classical barrier to capture without light. Any error in HSE06's gap passes into these energies. This capture is at the level (0/−1), 1.76 eV above the valence-band top and 2.06 eV below the conduction-band bottom. That isn't among the levels above, since the state at a charge of 0 misses being stable by 0.03 eV where it comes nearest. In that state, with one unpaired electron and 60% of the atoms' spin on one N, it has 1 V at 1.78 Å and 2 Zn at 2.11 Å, where O had 1 V at 1.66 Å and 2 Zn at 2.21 Å. Stiff modes rule the phonons' mean energy, so the Huang–Rhys factor is a lower bound. The electron is taken from its band's edge, though by this method it first traps itself in this crystal, by 0.42 eV, which would lower the zero-phonon line by as much. In our tests in GaN, this method's emission peaks were 0.15 to 0.9 eV too low.", "The closed shell at a charge of +1 came out unstable beside a stable open one, from whose structure it wasn't started. So a lower form or spin of it may have been missed, and its energy and levels aren't settled. That charge may be the lowest in mid-gap, so the energy there isn't settled.", "These numbers aren't settled, and are only for information. The charges that came out stable are +3, +2 and −1. With the Fermi level at the valence-band top, the formation energy came out at 2.96 eV at a charge of +1. Counted from the valence-band top, the runs put the level (+2/−1) at 1.78 eV. In mid-gap the formation energy came out at 4.12 eV.", "N₂ and O₂ are taken as no richer than at 1000 K and 1 bar, and all else is at 0 K. With the Fermi level less than 0.30 eV above the valence-band top its energy is below zero, so it would form until it had pushed the Fermi level back.", "The remaining notes are on the crystal's structure and ground state.", "The crystal's relaxation began in space group C2 with 9 atoms in the primitive cell, and ended within 0.03 Å of the higher symmetry of space group C2/m."]}, "run_times": {"this_property": ["Our DFT code, r²SCAN single point (9 atoms, 108 k-points): 6 s on 4 vCPUs (AMD EPYC).", "Our DFT code, HSE06 single point with band energies (9 atoms, 108 k-points, bands at 5 k-points): 45 s on 16 vCPUs (AMD EPYC).", "Our DFT code, r²SCAN single point with band energies (9 atoms, 240 k-points, bands at 4 k-points): 20 s on 4 vCPUs (Intel Xeon).", "Our DFT code, r²SCAN DFPT Γ-point phonons, permittivity and Born charges with their ground state (9 atoms, 144 k-points, further k-points of its own for the field's response): 17 s on 16 vCPUs (AMD EPYC).", "pydefect, finite-size charge corrections, 25 runs: 2 to 4 s each on 4 vCPUs, summing to 62 s.", "Its runs, timed or not, include those on the perfect crystal, and any on an element, but not those behind its hull of competing phases."]}}